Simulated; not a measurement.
{"formula": "MgSO4", "space_group": "Pnma", "property": "point defect", "of": {"defect": "interstitial H"}, "method": {"name": "r²SCAN supercell at one k-point, searched from several starting structures in PBEsol, corrected for its size, and set against HSE06's band edges", "program": "VASP 6.6.1, with our DFT code for the band edges and the permittivity, and pydefect 0.10.1 for the correction", "known_error": "Hydrogen's levels were 0.07 eV from measured ones on average in eight semiconductors, though in wide gaps it came out deep where a shallow state is also seen; formation energies were 0.5 eV off for Schottky and Frenkel pairs, nearly all in halides, and a like calculation of neutral oxygen vacancies was 0.8 eV off."}, "notes": ["Charges from +1 to −1 were calculated, in a supercell of 96 atoms whose images lie 10.9 Å apart. There, at one mean-value k-point, away from Γ, VASP relaxed eleven defect structures with PBEsol, and then, with r²SCAN, the best at each charge that the defect held. A relaxation stops, often at its first step in the second functional, once it is predicted to gain under 4 meV more in the first or 8 meV in the second, and that gain is counted. One that runs out of steps may have up to 50 meV left. The size correction (after Kumagai and Oba) uses a static permittivity of 6.6 to 9.5 by axis.", "Only its likeliest places were calculated, so a lower one may have been missed. Only the nearest neighbours are listed, so longer bonds may be left out. HSE06 often makes so wide a gap too narrow, by a few tenths of an eV or, in the widest, by over 2 eV, so levels may lie further from one edge or both than is given, and one just inside the true gap may be missed. The edges' error also passes into the formation energies of charged states, and of those with a shallow or localised carrier.", "The remaining notes are on the crystal's structure and ground state.", "The gap in r²SCAN is typically 20 to 30% too narrow, by our tests."], "values": {"host_band_gap_eV": 7.84, "stable_charges": [1, -1], "transition_levels": [{"charges": "+1/-1", "above_valence_band_eV": 4.9, "below_conduction_band_eV": 2.94}], "formation_energy_with_fermi_level_at_valence_band_top_eV": {"+1": -2.01, "0": 3.31, "-1": 7.79}, "formation_energy_with_fermi_level_in_mid_gap_eV": 1.91, "growth_for_these_energies": {"favours_the_defect": "most", "chemical_potentials_from_elements_at_0_K_eV": {"H": -0.71}, "in_equilibrium_with": ["H₂ gas at 1000 K and 1 bar"]}, "capture_of_a_carrier": {"charge_before": -1, "captures": "hole", "zero_phonon_line_eV": 4.48, "relaxation_energy_eV": 3.56, "mean_phonon_energy_meV": null, "huang_rhys_factor": null, "classical_barrier_to_nonradiative_capture_eV": null, "emission_peak_if_radiative_eV": null, "emission_width_at_300_K_eV": null}}, "structure": {"cell": {"a": 8.611, "b": 6.66, "c": 4.756}, "sites": [["Mg", "4a", 0, 0, 0], ["S", "4c", 0.1788, 0.25, 0.476], ["O", "4c", 0.1244, 0.25, 0.7728], ["O", "4c", 0.3529, 0.25, 0.4613], ["O", "8d", 0.1249, 0.0674, 0.3367]], "relaxed_in": "r²SCAN", "starting_structure": "a measured one from the Crystallography Open Database"}, "ground_state": {"method": "r²SCAN", "program": "our DFT code", "energy_above_hull_meV_per_atom": 5, "magnetic_order": "none"}, "notes_on_the_results": {"notes": ["Aligned by the mean electrostatic potential, HSE06's valence-band top lies 0.87 eV below r²SCAN's, and its conduction-band bottom 0.37 eV above r²SCAN's, whose gap is 6.59 eV with the supercell's settings. Unless it is said below, a deep level stays put while those edges move, so its depth changes by that edge's shift.", "The level (+1/−1) takes more than one electron at once (negative U), and there the charge 0 lies 0.42 eV higher.", "At a charge of +1, it has 2 O at 1.12 to 1.35 Å. At a charge of −1, it has 1 S at 1.37 Å, and one O atom has moved 1.0 Å away from it.", "At a charge of −1 the defect can capture a hole from the valence-band top, which frees 4.48 eV. The atoms then rearrange, by 7.6 amu^½ Å in mass-weighted distance, and give 3.56 eV to phonons, so the emission peaks at 0.92 eV. Of that relaxation, 0.44 eV is the correction for the cell's size, mostly for the ions' polarisation beyond it. The motion and its forces are only those within the cell. An atom moves by 1.5 Å or more, so that distance is too long if a like site lies nearer. By the forces that set off that motion, the phonons' mean energy is 25 meV, and so the Huang–Rhys factor is 142. That makes the band 0.70 eV wide at half its height in the cold, and 1.05 eV at 300 K. The two states' parabolas cross 0.06 eV up, which is the classical barrier to capture without light. Any error in HSE06's gap passes into these energies. This capture is at the level (0/−1), 4.48 eV above the valence-band top and 3.36 eV below the conduction-band bottom. That isn't among the levels above, since the state at a charge of 0 misses being stable by 0.42 eV where it comes nearest. In that state, with one unpaired electron and 76% of the atoms' spin on one H, it has 8 O at 2.28 to 2.67 Å and 1 S at 2.70 Å. One pair of parabolas doesn't describe so long a move, so the phonons' energy, the Huang–Rhys factor and the barrier can't be trusted. By these energies so much of what the capture frees goes to phonons that it would hardly give light, so its peak and width are only for information. The hole is taken from its band's edge, though by this method it first traps itself in this crystal, by 1.04 eV, which would lower the zero-phonon line by as much. In our tests in GaN, this method's emission peaks were 0.15 to 0.9 eV too low.", "H₂ is taken as no richer than at 1000 K and 1 bar, and all else is at 0 K. Steam and hydrogen's other gaseous compounds are counted only as solids at 0 K, so in a crystal that hydrogen reduces easily the true formation energy is higher. With the Fermi level less than 2.01 eV above the valence-band top, or less than 0.05 eV below the conduction-band bottom, its energy is below zero, so it would form until it had pushed the Fermi level back.", "The remaining notes are on the crystal's structure and ground state.", "The crystal lies 5 meV per atom above another structure of this formula, a measured one (COD 2300128) in space group Cmcm."]}, "run_times": {"this_property": ["Our DFT code, r²SCAN single point (24 atoms, 36 k-points): 7 s on 4 vCPUs (Intel Xeon).", "Our DFT code, HSE06 single point with band energies (24 atoms, 24 k-points, bands at 2 k-points): 49 s on 16 vCPUs (Intel Xeon).", "Our DFT code, r²SCAN single point with band energies (24 atoms, 90 k-points, bands at 4 k-points): 18 s on 4 vCPUs (Intel Xeon).", "Our DFT code, r²SCAN DFPT Γ-point phonons, permittivity and Born charges with their ground state (24 atoms, 36 k-points, further k-points of its own for the field's response): 1.9 min on 4 vCPUs (Intel Xeon 6975P-C).", "pydefect, finite-size charge corrections, 12 runs: 2 to 3 s each on 4 vCPUs (AMD EPYC), summing to 32 s.", "Its runs, timed or not, include those on the perfect crystal, and any on an element, but not those behind its hull of competing phases."]}}